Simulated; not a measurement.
{"formula": "YCuO2", "space_group": "P6_3/mmc", "property": "doping limits", "method": {"name": "r²SCAN supercells of the charged native defects, at one k-point, corrected for their size, and set against HSE06's band edges", "program": "VASP 6.6.1, with our DFT code for the band edges and the permittivity, and pydefect 0.10.1 for the correction", "known_error": "Where two crystals' limits differed by 0.75 eV or more, the one with the lower value had reached the higher measured carrier density in 26 of 26 p-type pairs, mostly against three oxides, and 36 of 47 n-type ones, and in wide gaps the limits can be too hopeful by 0.7 eV or more."}, "notes": ["The limits are from vacancies of Y, Cu and O; interstitial Y, Cu and O; the antisites O on Y, O on Cu, Y on O, Y on Cu, Cu on O and Cu on Y. Net charges are in brackets, with any spin. With its electrons paired, each is taken at its usual charges, or, if it has none, at growing charges of both signs, up to one that is too great for it, and beyond 4 only as far as its ions' full charges lead. Unpaired electrons are tried where one of those states has a level for them. A listed state needn't be the defect's stable one anywhere in the gap, and at a high charge may include carriers that the host traps beside it. The supercell has 72 atoms, and its images lie 10.6 Å apart. There, at one mean-value k-point, away from Γ, VASP relaxed 57 defect structures with PBEsol, and then, with r²SCAN, each defect's best at each charge that it held. A relaxation stops, often at its first step in the second functional, once it is predicted to gain under 4 meV more in the first or 8 meV in the second, and that gain is counted. One that runs out of steps may have up to 50 meV left. The size correction (after Kumagai and Oba) uses a static permittivity of 7.7 to 11.6 by axis.", "A limit is the Fermi level at which the first of these native defects costs nothing, and says nothing of whether a dopant dissolves or is shallow.", "The remaining notes are on the crystal's structure and ground state.", "r²SCAN binds monovalent Cu in oxides too weakly against divalent Cu and the metal, by about 0.1 eV for each Cu atom in our test against measurement. So it makes Cu₂O unstable against CuO and Cu, though the real one is stable.", "r²SCAN puts Cu's and Ag's filled d levels too high, so such a compound's gap is typically 0.8 to 1.5 eV too narrow, and can close."], "caution": "Some of these results are doubtful; see the notes after them.", "values": {"host_band_gap_eV": 3.95, "p_type_limit_above_valence_band_eV": -0.06, "n_type_limit_below_conduction_band_eV": 1.69, "growth_for_these_limits": "the only one that competing phases leave", "are_only_lower_bounds": true}, "structure": {"cell": {"a": 3.533, "c": 11.329}, "sites": [["Y", "2a", 0, 0, 0], ["Cu", "2c", "1/3", "2/3", 0.25], ["O", "4f", "1/3", "2/3", 0.0904]], "relaxed_in": "r²SCAN", "starting_structure": "a calculated one from the Materials Project"}, "ground_state": {"method": "r²SCAN", "program": "our DFT code", "energy_above_hull_meV_per_atom": 20, "magnetic_order": "none"}, "notes_on_the_results": {"notes": ["Aligned by the mean electrostatic potential, HSE06's valence-band top lies 0.72 eV below r²SCAN's, and its conduction-band bottom 0.22 eV above r²SCAN's, whose gap is 3.00 eV with the supercell's settings. HSE06 can make a gap this wide too narrow, and both limits too hopeful. In our tests the limits were up to 0.7 eV too hopeful in main-group oxides and nitrides, and the gaps fell shortest in salts, while those of titanates and a tantalate were about right. The chemical potentials are bounded by the crystal's competing phases, calculated in our DFT code with r²SCAN at 0 K, and by O₂ at 1000 K and 1 bar, with free energies from CODATA and the NIST-JANAF tables. Any lower form of its own formula is ignored. These energies put the crystal 20 meV per atom above its competing phases of other formulas, which is within the functional's error, so it is taken as level with them, which narrows the chemical potentials' range or fixes them.", "p-type limit: −0.06 eV, counted from the valence-band top into the gap, and so inside the band. Only with the Fermi level there would interstitial Cu (+) cost nothing. In a gap this wide, the error in that edge leaves it open whether p-type doping is hindered. This is with chemical potentials, counted from the elements at 0 K, of −7.37 eV for Y, 0.00 eV for Cu and −1.54 eV for O, in equilibrium with elemental Cu, solid CuO from the Materials Project and solid Y₂O₃ from the Materials Project.", "In that growth, with the Fermi level at the valence-band top, the formation energies, in the order in which the donors would pin it, are 0.06 eV for interstitial Cu (+), 1.07 eV for interstitial Y (3+), 0.91 eV for Y on Cu (2+), 1.69 eV for Cu on O (3+), 3.32 eV for Y on O (5+), 1.66 eV for the O vacancy (2+), 3.63 eV for Y on O (4+, spin 1/2), 2.30 eV for Cu on O (2+, spin 1/2), 2.67 eV for interstitial Y (2+, spin 1/2), 4.26 eV for Y on O (3+), 2.63 eV for the O vacancy (+, spin 1/2), 2.99 eV for Y on Cu (+, spin 1/2), 6.08 eV for Y on O (2+, spin 1/2), 3.18 eV for Cu on O (+) and 8.24 eV for Y on O (+). Interstitial Cu (+) has 3 O at 2.16 to 2.19 Å and 3 Cu at 2.37 Å.", "n-type limit: 1.69 eV, counted from the conduction-band bottom into the gap. With the Fermi level there, interstitial O (−, spin 1/2) costs nothing. This is in the same growth.", "In that growth, with the Fermi level at the conduction-band bottom, the formation energies, in the order in which the acceptors would pin it, are −1.69 eV for interstitial O (−, spin 1/2), −3.18 eV for interstitial O (2−), −1.47 eV for the Cu vacancy (−), −2.79 eV for O on Cu (2−, spin 1/2), −2.79 eV for Cu on Y (2−), −3.97 eV for O on Cu (3−), −3.95 eV for the Y vacancy (3−), −0.95 eV for Cu on Y (−, spin 1/2), −1.59 eV for the Y vacancy (2−, spin 1/2), −1.45 eV for O on Y (3−), 0.91 eV for O on Y (2−, spin 1/2), 0.59 eV for O on Cu (−), 3.10 eV for Cu on O (4−, spin 1/2), 2.84 eV for Cu on O (3−), 3.79 eV for Cu on O (2−, spin 1/2), 4.26 eV for Cu on O (−) and 4.42 eV for O on Y (−, spin 1). Where a defect costs more at a greater charge, by these energies it never takes that charge with the Fermi level in the gap. For O on Y (5−) there is only a rough estimate from PBEsol, by which it would pin the Fermi level later. Interstitial O (−, spin 1/2) has 3 Cu at 2.00 to 2.38 Å and 2 Y at 2.43 Å.", "O on Y (+) and O on Cu (+) are left out, since each doesn't hold that charge here, and takes electrons from the valence band or from distant atoms. Y on O (−) is left out, since it doesn't hold that charge here, and gives electrons to the conduction band or to distant atoms. Whether a defect holds a charge was tested only in PBEsol or r²SCAN, so a state that is left out might be held with the Fermi level between r²SCAN's band edge and HSE06's. The p-type limit lies beyond r²SCAN's own band edge, so such a state could pin the Fermi level sooner. A hole or an electron in a wide orbital that is made of a band's own states is taken to move with that band's edge from r²SCAN to HSE06. The formation energies above include that change, which is 0.72 eV for O on Y (−, spin 1).", "A self-trapped hole in the perfect crystal, which isn't counted here, costs nothing with the Fermi level 0.19 eV above the valence-band top, so by this method it pins the Fermi level there first."]}, "run_times": {"this_property": ["Our DFT code, r²SCAN single point (8 atoms, 98 k-points): 5 s on 4 vCPUs (Intel Xeon 6975P-C).", "Our DFT code, HSE06 single point with band energies (8 atoms, 98 k-points, bands at 2 k-points): 18 s on 16 vCPUs (AMD EPYC).", "Our DFT code, r²SCAN single point with band energies (8 atoms, 192 k-points, bands at 4 k-points): 6 s on 4 vCPUs (AMD EPYC).", "Our DFT code, r²SCAN DFPT Γ-point phonons, permittivity and Born charges with their ground state (8 atoms, 98 k-points, further k-points of its own for the field's response): 65 s on 4 vCPUs (Intel Xeon Platinum 8259CL).", "pydefect, finite-size charge corrections, 90 runs: 1 to 3 s each on 4 vCPUs (AMD EPYC), summing to 3.7 min.", "Its runs, timed or not, include those on the perfect crystal, and any on an element, but not those behind its hull of competing phases."]}}